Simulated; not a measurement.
{"formula": "Ba2MnSnO6", "space_group": "Fm-3m", "property": "magnetic ordering temperature, exchange couplings and magnons", "method": {"name": "r²SCAN+U (U = 1.7 eV on Mn) fit to collinear orders' energies, with a classical Monte Carlo", "program": "The DFT code and UppASD 6.0.2", "known_error": "On oxides and fluorides with a U it was mostly too low, and came within a quarter of the measured ordering temperature for 7 of 9 in our first test but only 1 of 11 in a second, where it gave 0.1 to 2 times the measured one, and it was far too high for a ferromagnetic iodide."}, "notes": ["These values belong to the calculated collinear order, which may well not be the real one, and another order would have others.", "The couplings are from the energies of collinear orders, with the relaxed crystal held. 10 runs were made, in cells of up to 40 atoms. The k-meshes have 36 to 108 points.", "The model leaves out anisotropy, which can hold a collinear order against a small gain.", "The Curie–Weiss temperature is much rougher than an ordering temperature, and can have the wrong sign where couplings compete.", "A coupling's neighbours are the number of such pairs that an atom of its first site has, on average.", "With the same couplings, quantum spins S would have mean-field and Curie–Weiss temperatures (S + 1)/S times as large as these classical ones.", "With a U the couplings and magnons may still be too strong. Classical spins order too low, which can hide that in the temperature.", "The values leave out spin–orbit coupling.", "The remaining notes are on the crystal's structure and ground state.", "In our tests on oxides, the gap in r²SCAN with a U missed measured ones by 0.5 eV on average, and was about as often too wide as too narrow.", "r²SCAN+U can choose the wrong magnetic order, or give one to a crystal that really has none."], "caution": "Some of these results are doubtful; see the notes after them.", "values": {"neel_temperature_K": null, "mean_field_temperature_K": null, "curie_weiss_temperature_K": -46, "model_keeps_the_order": false, "magnon_bandwidth_meV": null, "mean_spins_with_what_they_induce_μB": {"Mn": 3.0}, "chief_couplings": [{"pair": "Mn–Mn", "distance_Å": 5.68, "neighbours": 12, "spins": "67% opposed", "J_meV": -0.9}, {"pair": "Mn–Mn", "distance_Å": 8.03, "neighbours": 6, "spins": "parallel", "J_meV": -0.19}]}, "structure": {"cell": {"a": 8.035}, "sites": [["Ba", "8c", 0.25, 0.25, 0.25], ["Mn", "4a", 0, 0, 0], ["Sn", "4b", 0.5, 0.5, 0.5], ["O", "24e", 0.2418, 0, 0]], "relaxed_in": "r²SCAN+U (U = 1.7 eV on Mn)", "starting_structure": "a calculated one from the Alexandria database"}, "ground_state": {"method": "r²SCAN+U", "program": "dft", "energy_above_hull_meV_per_atom": 71, "magnetic_order": "antiferromagnetic"}, "notes_on_the_results": {"notes": ["They are fitted to E = −Σ J e·e over pairs of unit vectors, so a positive J favours parallel spins. There are 2 couplings, out to 8.0 Å, which take in those of longer bonds. The fit misses the energies by 0.07 meV per spin, where those energies span 7.6 meV per spin. One of the orders lies 0.28 meV per spin below the calculated order.", "All of one atom's couplings add up to: Mn +2.48 meV. In such a sum each counts as positive where it favours this order. In the model, parallel spins lie 7.2 meV per spin above this order, with the structure held.", "Cooled in UppASD, the model ends in another collinear order, 0.38 meV per spin below this order. That gain is 23.2% of the cooled state's energy. In that state the Mn–Mn pairs at 5.68 Å that are opposed in this order have a mean cosine of −0.50, and the Mn–Mn pairs at 5.68 Å that are parallel in this order have a mean cosine of 0.00.", "In a classical Monte Carlo (UppASD) the cooled state orders at 4.6 K, against 12 K in mean field. Since that state isn't the collinear order that was calculated, neither of its temperatures is given as a value."]}, "run_times": {"this_property": ["r²SCAN+U single point, 4 runs (20 atoms, spin-polarised): from 18 s to 24 s (both of those: 72 k-points) on 4 vCPUs (AMD EPYC), summing to 84 s.", "r²SCAN+U single point, 6 runs (40 atoms, 36 k-points, spin-polarised): 17 to 25 s each on 16 vCPUs (AMD EPYC), summing to 2.0 min.", "UppASD, classical Heisenberg Monte Carlo temperature scan with the model's ground state (2 spins and 18 couplings per cell, supercells of some thousands of spins): 47 s on 16 vCPUs (AMD EPYC).", "Together these used 50 vCPU-minutes."]}}